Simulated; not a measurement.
{"formula": "SrCd2Sb2", "space_group": "P-3m1", "property": "the band gap as a Kohn–Sham gap plus an explicit derivative discontinuity", "method": {"name": "the GLLB-SC potential, starting from the crystal as relaxed in r²SCAN+rVV10", "program": "GPAW 26.7.0", "run_in": "GLLB-SC", "in_general": "Kuisma and colleagues' potential (2010) models exact exchange, and jumps when an electron is added. It runs self-consistently on the ground state's structure, in any antiferromagnetic order, without spin–orbit coupling. Against measured gaps (Tran and Blaha's list, 2017), at measured cells, ours err by 0.35 eV without bias for 29 common s–p semiconductors. They average 0.8 eV too high for 19 wide-gap insulators, and 0.9 too low for four copper(I) compounds. GPAW gives the levels and the discontinuity, and our own scripts find the band edges. Any check in JDFTx uses pseudopotentials from an atomic solver of our own, since it can't read GPAW's files."}, "values": {"band_gap_in_GLLB-SC_in_eV": 0.16, "excess_of_the_least_direct_gap_over_the_band_gap_in_GLLB-SC_in_eV": 0.08}, "structure": {"cell": {"a": 4.723, "c": 7.816}, "sites": [["Sr", "1a", 0, 0, 0], ["Cd", "2d", "1/3", "2/3", 0.3691], ["Sb", "2d", "1/3", "2/3", 0.7496]], "relaxed_in": "r²SCAN+rVV10", "starting_structure": "a measured one from the Crystallography Open Database"}, "notes_on_the_results": {"notes": ["Band gap in GLLB-SC, by GPAW, on the structure that r²SCAN+rVV10 gave: 0.16 eV, indirect, from Γ to a point near k = (0, 0, 0.18). At their nearest, the two edges' k-points lie 0.15 Å⁻¹ apart. The least direct gap is 0.25 eV, at a point near k = (0, 0, 0.11). Here k is in the reciprocal axes of the conventional cell.", "The Kohn–Sham levels lie 0.11 eV apart, and the derivative discontinuity raises the empty ones by 0.05 eV.", "Band gap in r²SCAN+rVV10 itself, by our DFT code in the ground state: 0.38 eV, indirect, from Γ to a point near k = (0, 0, 0.18)."]}, "run_times": {"this_calculation": ["GPAW, GLLB-SC ground state and band-edge search (5 atoms, 144 k-points): 1.8 min on 16 vCPUs (Intel Xeon)."]}}